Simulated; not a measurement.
{"formula": "Ca3Al2O6", "space_group": "I4/mmm", "property": "Raman spectrum", "method": {"name": "harmonic modes at Γ, from force constants, Born charges and Raman tensors by perturbation theory in r²SCAN, with Placzek's formula for a powder's areas at 532 nm and 300 K, off resonance", "program": "The DFT code, with our own scripts for the modes, their symmetries and their areas", "known_error": "In our tests on 40 insulators, half of 110 measured Raman lines were met within 1.4%, and nine in ten within 7%; the line of largest area was the one that is measured strongest in 8 of 10 crystals (whose spectra we took from memory), and no efficiency was set against a measured one."}, "notes": ["Strongest means of largest area. Widths aren't calculated, and a narrow line may stand taller.", "Only a few kinds of bond are examined in naming a mode's motion, so it may also stretch others.", "The remaining notes are on the crystal's structure and ground state.", "The gap in r²SCAN is typically 20 to 30% too narrow, by our tests."], "structure": {"cell": {"a": 3.655, "c": 18.892}, "sites": [["Ca", "2a", 0, 0, 0], ["Ca", "4e", 0, 0, 0.1829], ["Al", "4e", 0, 0, 0.3975], ["O", "4e", 0, 0, 0.3031], ["O", "8g", 0, 0.5, 0.0832]], "relaxed_in": "r²SCAN", "starting_structure": "a calculated one from the Open Quantum Materials Database"}, "values": {"lines_allowed_by_symmetry": 10, "strongest_line_cm-1": 779, "strongest_line_percent_of_area": 39, "strongest_line_efficiency_1e-9_per_cm_per_sr": 33, "total_efficiency_1e-9_per_cm_per_sr": 87, "lines": [{"frequency_cm-1": 130, "symmetry": "Eg", "area_percent_of_strongest": 28, "kinetic_energy_and_motion": "Ca 62%, O 19%, Al 19%"}, {"frequency_cm-1": 191, "symmetry": "Eg", "area_percent_of_strongest": 18, "kinetic_energy_and_motion": "O 57%, Ca 30%"}, {"frequency_cm-1": 262, "symmetry": "A1g", "area_percent_of_strongest": 28, "kinetic_energy_and_motion": "O 48%, Al 42%"}, {"frequency_cm-1": 282, "symmetry": "B1g", "area_percent_of_strongest": 11, "kinetic_energy_and_motion": "O 100%"}, {"frequency_cm-1": 299, "symmetry": "A1g", "area_percent_of_strongest": 28, "kinetic_energy_and_motion": "Ca 88%"}, {"frequency_cm-1": 309, "symmetry": "Eg", "area_percent_of_strongest": "<1", "kinetic_energy_and_motion": "O 88%"}, {"frequency_cm-1": 441, "symmetry": "Eg", "area_percent_of_strongest": "<1", "kinetic_energy_and_motion": "Al 50%, O 49%"}, {"frequency_cm-1": 569, "symmetry": "A1g", "area_percent_of_strongest": 31, "kinetic_energy_and_motion": "O 86%"}, {"frequency_cm-1": 681, "symmetry": "Eg", "area_percent_of_strongest": 14, "kinetic_energy_and_motion": "O 87%; stretches Al–O"}, {"frequency_cm-1": 779, "symmetry": "A1g", "area_percent_of_strongest": 100, "kinetic_energy_and_motion": "O 64%, Al 35%; stretches Al–O"}], "optical_modes_by_where_symmetry_allows_them": {"Raman": "4A1g + B1g + 5Eg", "infrared": "4A2u + 5Eu", "neither Raman nor infrared": "B2u"}, "mean_electronic_permittivity": 3.38}, "ground_state": {"method": "r²SCAN", "program": "dft", "energy_above_hull_meV_per_atom": 42, "magnetic_order": "none"}, "notes_on_the_results": {"notes": ["In the vibration at 779 cm⁻¹, with the largest move of an atom taken as 0.1 Å, the first-order changes of length include −0.02 to +0.16 Å for Al–O (1.78 to 1.86 Å long, and changing most at 1.78) and −0.09 to +0.01 Å for Ca–O (2.27 to 2.62 Å long, and changing most at 2.27).", "For the three strongest lines, the sites with at least 15% of the kinetic energy are: O1 (60%) and Al (35%) in the A1g line at 779 cm⁻¹; O2 (61%) and O1 (25%) in the A1g line at 569 cm⁻¹; Ca2 (88%) in the A1g line at 299 cm⁻¹. An element's sites are numbered in the structure's order.", "A separate calculation of its harmonic spectrum, by frozen waves, found no imaginary mode at its own wavevectors."]}, "run_times": {"this_property": ["r²SCAN DFPT Γ-point phonons, permittivity and Born charges with their ground state (11 atoms, 100 k-points, further k-points of its own for the field's response): 15 s on 16 vCPUs (AMD EPYC).", "r²SCAN DFPT Raman tensors and χ⁽²⁾ with their ground state (11 atoms, 25 k-points, 200-point k-mesh for the density and further k-points of its own for the field's response): 28 s on 16 vCPUs (AMD EPYC).", "Together these used 11 vCPU-minutes."]}}